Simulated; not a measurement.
{"formula": "La2ScGe2", "space_group": "P4/mbm", "property": "orbital make-up of the electronic states", "method": {"name": "r²SCAN, with Löwdin's projections of the states", "program": "our DFT code", "known_error": "In our tests on 61 crystals, our DFT code and VASP agreed within 0.05 eV on a centre and 1 point on a share nine times in ten, but another choice of orbitals often changes a share by 10 to 60% of itself, and typically moves a centre by 0.1 eV, or by 0.3 for an early metal's d and 0.7 for a metal's p."}, "notes": ["Our DFT code projects the states on free atoms' orbitals, made orthogonal by Löwdin's method, and our own script averages over energy, so counts and shares are approximate.", "A shell's centre is the mean energy of the middle 80% of its filled states, over all its element's atoms, and its marks are the means around their 10% and 90% points. Its count includes its share of the bonds, so a formally empty shell has one too.", "Energies are from the Fermi level, and states are counted down to −12 eV, or −17 for La 5d, Sc 3d, Ge 4s and Ge 4p. A shell may have gaps between its marks, so its centre is a mean and needn't be a level. Weight in a distant band can pull a mark far out, and the centre too.", "Densities of states are of both spins, and are converged to about 5%, except beside narrow peaks and in dips. Those at the Fermi level are averaged over about 0.1 eV, so beside a steep edge they take in its tail.", "The rest of the states lies in shells that aren't named, such as most elements' outer s, or in no orbital, as between the atoms. Most metals' empty p shells aren't projected on, so their neighbours' counts and shares take in part of that weight.", "The d shells of La and Sc are wide enough to take in part of the neighbours' states, so their weight in the filled states and at the Fermi level can be too high.", "The f shell of La is empty in the free atom, so its count is mixed in from other states, and its weight in the filled states and at the Fermi level depends much on the projection."], "caution": "The crystal's structure or ground state is in some doubt; see the notes after the results.", "values": {"filled_shells": {"La 5d": {"electrons_per_atom": 2.2, "centre_eV": -1.87, "lower_mark_eV": -6.3, "upper_mark_eV": -0.4}, "La 4f": {"electrons_per_atom": 0.1, "centre_eV": -1.42, "lower_mark_eV": -4.2, "upper_mark_eV": -0.3}, "Sc 3d": {"electrons_per_atom": 1.6, "centre_eV": -1.25, "lower_mark_eV": -4.1, "upper_mark_eV": -0.2}, "Ge 4s": {"electrons_per_atom": 1.4, "centre_eV": -8.18, "lower_mark_eV": -9.3, "upper_mark_eV": -6.5}, "Ge 4p": {"electrons_per_atom": 3.0, "centre_eV": -2.1, "lower_mark_eV": -4.0, "upper_mark_eV": -1.0}}, "states_at_the_fermi_level_per_eV_per_atom": 0.53, "mean_states_per_eV_per_atom_in_ranges_from_the_fermi_level": {"−1.5 to 0 eV": 0.72, "−0.3 to 0 eV": 0.54, "0 to 0.3 eV": 0.72, "0 to 1.5 eV": 0.93}, "shares_at_the_fermi_level_percent": {"La 5d": 44, "Sc 3d": 33, "Ge 4p": 13, "La 4f": 4, "Ge 4s": 1, "the rest": 5}, "states_at_the_fermi_level_per_eV_per_atom_of_its_element": {"La 5d": 0.59, "La 4f": 0.056, "Sc 3d": 0.89, "Ge 4s": 0.009, "Ge 4p": 0.17}}, "structure": {"cell": {"a": 7.587, "c": 4.561}, "sites": [["La", "4g", 0.1754, 0.6754, 0], ["Sc", "2b", 0, 0, 0.5], ["Ge", "4h", 0.3756, 0.8756, 0.5]], "relaxed_in": "r²SCAN", "starting_structure": "a calculated one from the Alexandria database"}, "ground_state": {"method": "r²SCAN", "program": "our DFT code", "energy_above_hull_meV_per_atom": 61, "magnetic_order": "ferromagnetic"}, "notes_on_the_results": {"notes": ["Within 1.5 eV of the Fermi level the density of states, per eV and atom and averaged over about 0.1 eV, is highest (1.55) at +0.55 eV. It stays above half of that from +0.18 to +0.83 eV. Within 1.5 eV of the Fermi level it is lowest (0.39) at −0.45 eV.", "The remaining notes are on the crystal's structure and ground state.", "DFT often gives a metal weak moments that the real one lacks, so this one's may not be real."]}, "run_times": {"this_property": ["Our DFT code, r²SCAN single point with density of states (10 atoms, 200 k-points, 1,215-point k-mesh for the density of states, spin-polarised): 67 s on 16 vCPUs (Intel Xeon)."]}}